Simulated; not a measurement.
{"formula": "Li8N2Se", "space_group": "I4_1md", "property": "point defect", "of": {"defect": "Mg on Li's site", "site": ["Li", "8b", 0, 0.1533, 0.1935]}, "method": {"name": "HSE06 supercell at one k-point, with the atoms held where r²SCAN left them after a search in PBEsol, and corrected for its size", "program": "VASP 6.6.1, with our DFT code for the band gap and the permittivities, and pydefect 0.10.1 for the correction"}, "notes": ["Only the nearest neighbours are listed, so longer bonds may be left out.", "The remaining notes are on the crystal's structure and ground state.", "The gap in r²SCAN is typically 20 to 30% too narrow, by our tests."], "caution": "Some of these results are doubtful; see the notes after them.", "structure": {"cell": {"a": 7.02, "c": 9.897}, "sites": [["Li", "4a", 0, 0, 0], ["Li", "4a", 0, 0, 0.4229], ["Li", "8b", 0, 0.1533, 0.1935], ["Li", "16c", 0.1881, 0.2353, 0.5584], ["N", "8b", 0, 0.2685, 0.3841], ["Se", "4a", 0, 0, 0.7349]], "relaxed_in": "r²SCAN", "starting_structure": "a calculated one from the Materials Project"}, "values": {"host_band_gap_eV": 3.0, "stable_charges": [1, 0], "further_charges_may_be_stable": true, "transition_levels": [{"charges": "+1/0", "above_valence_band_eV": null, "below_conduction_band_eV": null}]}, "ground_state": {"method": "r²SCAN", "program": "our DFT code", "energy_above_hull_meV_per_atom": 0, "magnetic_order": "none"}, "notes_on_the_results": {"notes": ["Charges from +1 to −1 were calculated, in a supercell of 88 atoms whose images lie 9.9 Å apart. There, at one mean-value k-point, away from Γ, VASP relaxed 13 defect structures with PBEsol, and then, with r²SCAN, the best at each charge that the defect held. A relaxation stops, often at its first step in the second functional, once it is predicted to gain under 4 meV more in the first or 8 meV in the second, and that gain is counted. One that runs out of steps may have up to 50 meV left. The size correction (after Kumagai and Oba) uses a static permittivity of 18.5 to 18.6 by axis. Of three sites it is on the one that is lowest at a charge of +1, by 0.38 and 0.38 eV in PBEsol. Its other charges were started only there, and on another site its levels may differ. Of the four sites that Li has, only three were calculated.", "VASP then ran HSE06 on two of the defect's structures and on the perfect cell, with the atoms held. Those are the states that were stable in r²SCAN or might become so, and the hybrid hasn't tested any other charge. The valence-band top is the perfect cell's highest level, moved by r²SCAN's step from its k-point to the true top, and the gap of 3.0 eV is HSE06's by our DFT code.", "As the Fermi level rises through the gap, the defect's charge goes from +1 to 0. (+1/0) isn't settled: at a charge of 0, the search for a trapped electron found only one that has at most a quarter of its orbital on any one atom, and whose depth this method can't give. It isn't known whether the defect can turn negative.", "Counting from the valence-band top, the study from r²SCAN's energies, in the same gap, has (+1/0) not settled.", "At a charge of +1, it has 3 N at 2.03 to 2.07 Å and 4 Li at 2.36 to 2.45 Å, where Li had 3 N at 2.04 Å and 4 Li at 2.15 to 2.20 Å.", "In HSE06 some of the charge is in a band at a charge of 0, so that state is left out.", "At a charge of −1 the extra electrons spread widely from each of the search's usual starting structures that settled in PBEsol, whose conduction band lies too low. So four distorted starting structures were relaxed again at a k-point where that band lies 0.27 eV higher. The lowest structure that kept those electrons localised was relaxed in r²SCAN at the usual k-point, and kept them there too.", "These further numbers aren't settled. A state at a charge of 0 isn't counted, since some of the charge is in a band. If it is counted, then by HSE06's own states, at +1 and 0, (+1/0) lies 0.25 eV inside the conduction band. The energy of an electron in a wide orbital depends on the cell. At its one k-point, the perfect crystal's lowest empty level lies 0.59 eV above the conduction-band bottom, and the electron gains up to 0.13 eV by exchange with itself.", "HSE06 often makes so wide a gap too narrow, by a few tenths of an eV or, in the widest, by over 2 eV, so levels may lie further from one edge or both than is given, and one just inside the true gap may be missed."], "on_the_method": {"known_error": "Twenty donors' levels were 0.13 eV from measured ones on average, but the eight deeper than 0.1 eV were 0.3 off and the worst 1.2."}}, "run_times": {"this_property": ["Our DFT code, r²SCAN single point (22 atoms, 75 k-points): 10 s on 4 vCPUs (Intel Xeon).", "Our DFT code, HSE06 single point with band energies (22 atoms, 75 k-points, bands at 4 k-points): 1.8 min on 16 vCPUs (Intel Xeon).", "Our DFT code, r²SCAN single point with band energies (22 atoms, 75 k-points, bands at 4 k-points): 12 s on 4 vCPUs (Intel Xeon).", "Our DFT code, r²SCAN DFPT Γ-point phonons, permittivity and Born charges with their ground state (22 atoms, 75 k-points, further k-points of its own for the field's response): 41 s on 16 vCPUs (AMD EPYC).", "pydefect, finite-size charge corrections, 17 runs: 2 to 5 s each on 4 vCPUs, summing to 48 s.", "Its runs, timed or not, include those on the perfect crystal, and the semilocal search for the defect's structures."]}}